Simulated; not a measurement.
{"material": "amorphous As₁₀Ge₆Te₇₆Se₈", "nominal_atomic_percent": {"As": 10.0, "Ge": 6.0, "Se": 8.0, "Te": 76.0}, "how_its_cells_were_made": "A learned potential (a NEP) cooled 6 melts of about 100 atoms (starting temperature 1200 K) at 0.7 K/ps, under 0.3 GPa, and another, PET-MAD, annealed them. VASP, in r²SCAN+rVV10 without spin, then relaxed each glass's atoms and volume at 0 K. The melts were cooled under a load, which was chosen to bring six trial glasses near their measured densities. So fast a quench leaves more disorder than a real glass has, and the composition may really crystallise or unmix.", "cell": "Number 3 of 6. One cell's values scatter about the glass's.", "atoms_in_the_cell": {"As": 10, "Ge": 6, "Se": 8, "Te": 76}, "structure": {"method": "A learned potential's quench, last relaxed in r²SCAN+rVV10 by our DFT code.", "cubic_cell_side_angstrom": 15.189, "positions_angstrom": {"As": [[13.86, 0.45, 12.13], [2.25, 4.44, 7.98], [10.85, 13.24, 8.53], [0.48, 6.47, 10.91], [8.93, 14.89, 6.02], [9.58, 11.01, 5.24], [4.84, 10.64, 8.85], [15.05, 2.68, 0.25], [2.2, 9.34, 3.75], [9.45, 6.07, 5.28]], "Ge": [[5.99, 4.82, 6.33], [5.84, 6.0, 12.1], [7.77, 9.88, 2.52], [6.92, 2.84, 13.56], [0.74, 12.07, 1.43], [9.82, 4.1, 6.79]], "Se": [[10.48, 0.31, 7.82], [14.28, 12.41, 14.91], [7.27, 10.4, 4.78], [2.97, 9.84, 10.24], [7.45, 6.91, 6.2], [0.83, 11.57, 7.48], [9.82, 8.75, 2.73], [6.07, 3.67, 11.51]], "Te": [[12.78, 4.38, 4.4], [3.68, 11.88, 14.4], [2.36, 9.78, 6.43], [3.64, 6.26, 6.63], [10.24, 1.16, 11.44], [4.13, 12.2, 5.39], [4.57, 8.3, 3.98], [12.4, 2.99, 10.26], [8.46, 5.69, 0.49], [10.76, 5.08, 10.79], [1.84, 4.23, 1.3], [5.65, 4.19, 0.32], [10.09, 9.45, 7.3], [10.6, 1.18, 2.34], [8.28, 4.24, 3.15], [13.23, 1.9, 3.22], [8.93, 13.8, 11.62], [0.85, 7.97, 8.78], [8.63, 4.49, 9.07], [14.85, 12.04, 3.8], [15.04, 3.75, 13.03], [8.57, 12.23, 7.41], [13.68, 10.48, 7.6], [10.75, 8.97, 0.23], [2.22, 1.73, 12.36], [4.14, 13.05, 8.06], [12.82, 5.52, 13.67], [12.32, 3.42, 6.99], [12.91, 14.14, 1.12], [2.72, 5.04, 10.53], [6.24, 11.26, 10.98], [8.12, 7.28, 12.55], [2.41, 4.87, 4.3], [13.66, 9.36, 3.49], [0.8, 14.66, 13.35], [11.29, 12.59, 12.75], [9.4, 3.59, 14.03], [13.31, 13.46, 10.68], [8.21, 2.35, 5.65], [0.96, 14.92, 3.94], [4.89, 1.18, 4.09], [12.13, 8.57, 12.55], [12.51, 12.73, 6.49], [4.47, 13.6, 11.38], [8.01, 12.0, 0.94], [5.85, 8.58, 1.35], [6.19, 13.88, 4.39], [7.6, 8.58, 10.07], [5.4, 4.64, 3.66], [7.71, 9.81, 14.27], [14.9, 10.14, 12.11], [1.24, 8.0, 12.95], [15.08, 5.59, 7.7], [5.24, 12.77, 1.44], [4.44, 2.24, 8.17], [7.25, 1.71, 1.61], [0.85, 1.81, 9.73], [6.87, 0.98, 8.31], [3.56, 2.18, 0.27], [11.91, 0.34, 13.91], [1.81, 11.94, 11.13], [2.15, 10.03, 0.6], [4.1, 6.17, 14.0], [6.55, 0.31, 11.03], [2.93, 0.83, 6.07], [13.34, 8.13, 1.03], [0.01, 14.69, 8.62], [11.93, 7.46, 9.68], [2.33, 14.18, 1.67], [0.62, 7.2, 3.76], [6.19, 0.47, 14.43], [5.09, 7.05, 9.84], [10.81, 10.45, 10.99], [10.45, 14.12, 3.9], [12.9, 3.96, 0.89], [11.6, 7.11, 6.72]]}}, "density": {"method": "The volume that VASP's r²SCAN+rVV10 gave after the learned potential's quench.", "known_error": "It was about 4% under the measured density in 32 chalcogenide glasses and films.", "g_per_cm3": 5.46}, "thermal_conductivity": {"method": "Calculated by the harmonic theory of Allen and Feldman, in r²SCAN+rVV10 without spin, by our plane-wave PAW DFT code. That relaxed the cell's atoms again at its volume, to 0.003 eV/Å, and found its force constants by perturbation theory, at 300 eV and Γ. They were interpolated to 4×4×4 wavevectors. The long-ranged forces of the Born charges are left out in this cell, where the filled and empty levels at that k-point, which may be a defect's, lie within 0.5 eV, and the levels there are smeared by 0.05 eV. A mode's diffusivity sums its couplings to the others by the heat flux, and we gave that sum's delta function a Gaussian's standard deviation of 0.27 meV, which is four spacings of the lower half of the modes. The modes have Bose–Einstein statistics, and the structure is frozen at every temperature. Anharmonicity, the long free paths of sound waves, any electrons' heat and a film's interfaces are left out.", "known_error": "It usually reads low, and it failed its check on changes. For about 35 chalcogenide glasses and films at room temperature, it gave a median of about 0.75 of the measured value, and 0.6 to 1.15 for eight in ten. Most bulk selenides read about 0.7, as did Ge₂Sb₂Te₅, the best-measured film, while one laboratory's films and two Te-rich glasses mostly read high. It followed the changes among bulk Ge–Ga–Se glasses, but among like tellurides it did worse than assuming none. Other temperatures are unchecked, and many such glasses soften or crystallise below 600 K.", "cautions": ["Some of these results are doubtful; see the notes after them."], "at_300_k_w_per_m_k": 0.147, "along_x_y_and_z_at_300_k_w_per_m_k": [0.135, 0.12, 0.185], "by_temperature_w_per_m_k": {"100 K": 0.14, "150 K": 0.144, "200 K": 0.145, "250 K": 0.146, "300 K": 0.147, "400 K": 0.147, "500 K": 0.147, "600 K": 0.147}, "notes_on_the_results": {"cautions": ["In this cell, some interpolated modes away from Γ are imaginary, and are left out.", "In this cell, halving or doubling the Gaussian changes the value at 300 K by 27%.", "In this cell, halving or doubling the Gaussian changes the value at 100 K by 29%."]}}, "run_times": ["r²SCAN+rVV10 relaxation, perturbation theory and Allen–Feldman sums in our DFT code (100 atoms): 3,986 s on 16 vCPUs (AMD EPYC)."]}